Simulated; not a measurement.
{"formula": "Zr2RuB6", "space_group": "Pbam", "property": "orbital make-up of the electronic states", "method": {"name": "r²SCAN, with Löwdin's projections of the states", "program": "our DFT code", "known_error": "In our tests on 61 crystals, our DFT code and VASP agreed within 0.05 eV on a centre and 1 point on a share nine times in ten, but another choice of orbitals often changes a share by 10 to 60% of itself, and typically moves a centre by 0.1 eV, or by 0.3 for an early metal's d and 0.7 for a metal's p."}, "notes": ["Our DFT code projects the states on free atoms' orbitals, made orthogonal by Löwdin's method, and our own script averages over energy, so counts and shares are approximate.", "A shell's centre is the mean energy of the middle 80% of its filled states, over all its element's atoms, and its marks are the means around their 10% and 90% points. Its count includes its share of the bonds, so a formally empty shell has one too.", "Energies are from the Fermi level, and states are counted down to −12 eV, or −17 for Zr 4d and B 2p. A shell may have gaps between its marks, so its centre is a mean and needn't be a level. Weight in a distant band can pull a mark far out, and the centre too.", "Densities of states are of both spins, and are converged to about 5%, except beside narrow peaks and in dips. Those at the Fermi level are averaged over about 0.1 eV, so beside a steep edge they take in its tail.", "The rest of the states lies in shells that aren't named, such as most elements' outer s, or in no orbital, as between the atoms. Most metals' empty p shells aren't projected on, so their neighbours' counts and shares take in part of that weight."], "structure": {"cell": {"a": 8.98, "b": 11.247, "c": 3.47}, "sites": [["Zr", "4g", 0.0557, 0.128, 0], ["Zr", "4g", 0.1767, 0.4129, 0], ["Ru", "4g", 0.1421, 0.6793, 0], ["B", "4h", 0.0203, 0.2886, 0.5], ["B", "4h", 0.0523, 0.5642, 0.5], ["B", "4h", 0.1071, 0.9709, 0.5], ["B", "4h", 0.1328, 0.8172, 0.5], ["B", "4h", 0.2031, 0.2379, 0.5], ["B", "4h", 0.2491, 0.0783, 0.5]], "relaxed_in": "r²SCAN", "starting_structure": "a calculated one from the Open Quantum Materials Database"}, "values": {"filled_shells": {"Zr 4d": {"electrons_per_atom": 2.9, "centre_eV": -4.08, "lower_mark_eV": -9.4, "upper_mark_eV": -0.8}, "Ru 4d": {"electrons_per_atom": 7.1, "centre_eV": -3.87, "lower_mark_eV": -7.5, "upper_mark_eV": -1.2}, "B 2p": {"electrons_per_atom": 2.5, "centre_eV": -5.39, "lower_mark_eV": -10.1, "upper_mark_eV": -2.3}}, "states_at_the_fermi_level_per_eV_per_atom": 0.21, "mean_states_per_eV_per_atom_in_ranges_from_the_fermi_level": {"−1.5 to 0 eV": 0.19, "−0.3 to 0 eV": 0.22, "0 to 0.3 eV": 0.26, "0 to 1.5 eV": 0.27}, "shares_at_the_fermi_level_percent": {"Zr 4d": 40, "Ru 4d": 31, "B 2p": 26, "the rest": 3}, "states_at_the_fermi_level_per_eV_per_atom_of_its_element": {"Zr 4d": 0.38, "Ru 4d": 0.59, "B 2p": 0.081}}, "ground_state": {"method": "r²SCAN", "program": "our DFT code", "energy_above_hull_meV_per_atom": 12, "magnetic_order": "none"}, "notes_on_the_results": {"notes": ["Within 1.5 eV of the Fermi level the density of states, per eV and atom and averaged over about 0.1 eV, is highest (0.34) at +0.60 eV. Within 1.5 eV of the Fermi level it is lowest (0.12) at −1.10 eV."]}, "run_times": {"this_property": ["Our DFT code, r²SCAN single point with density of states (36 atoms, 160 k-points, 912-point k-mesh for the density of states): 70 s on 16 vCPUs (AMD EPYC)."]}}